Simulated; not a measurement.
{"formula": "Cu2As2O7", "space_group": "C2/m", "property": "infrared spectrum", "method": {"name": "r²SCAN, from the harmonic vibrations at Γ and the Born charges, with those charges from Berry phases, and with the electronic permittivity in HSE06", "program": "dft", "known_error": "In our tests of r²SCAN on 200 measured infrared and Raman lines of 41 crystals, half of the frequencies were within 1.6% and nine in ten within 7%, soft ones worst, but no intensity was compared with a measurement; none of those tests was on a magnet."}, "notes": ["In our tests HSE06's electronic permittivity was 5% below the measured one in MnO, and 7 to 25% below PBEsol+U's in four oxides.", "By symmetry, the optical modes are 8Ag + 7Bg, seen in Raman spectra alone; and 6Au + 9Bu, seen in infrared spectra alone.", "Only a few kinds of bond are examined in naming a mode's motion, so it may also stretch others.", "The lines are at their harmonic, transverse frequencies, and a negative one is imaginary. Stability away from Γ wasn't calculated. Intensities are areas, averaged over directions and for a mole of the formula as it's written. A relative one has the largest as 100, and is null where symmetry forbids the line. Brackets give the direction of the field that is absorbed. Only the main shares of the kinetic energy are given.", "The remaining notes are on the crystal's structure and ground state.", "A real form can lie above another if it is made at high pressure or temperature. DFT can also misrank two forms, as r²SCAN puts rutile above anatase, and hcp Co above bcc.", "r²SCAN can choose the wrong magnetic order, or give one to a crystal that really has none."], "caution": "Some of these results are doubtful; see the notes after them.", "structure": {"cell": {"a": 7.231, "b": 8.247, "c": 4.89, "beta": 111.35}, "sites": [["Cu", "4g", 0, 0.3136, 0], ["As", "4i", 0.2061, 0, 0.4049], ["O", "2c", 0, 0, 0.5], ["O", "4i", 0.3982, 0, 0.7334], ["O", "8j", 0.2072, 0.1676, 0.2158]], "relaxed_in": "r²SCAN", "starting_structure": "a measured one from the Crystallography Open Database"}, "values": {"infrared_active_lines": 15, "strongest_line_cm-1": null, "as_calculated_for_the_unstable_structure": {"strongest_line_cm-1": 868, "its_intensity_km_per_mol": 1452, "total_intensity_km_per_mol": 6968, "highest_polar_longitudinal_frequency_cm-1": 1029, "lines": [{"frequency_cm-1": -77, "symmetry": "Au (∥ b)", "relative_intensity": 0, "raman_active": false, "kinetic_energy": "O 93%", "motion": "bends As₂O₇ groups"}, {"frequency_cm-1": -56, "symmetry": "Bu (⊥ b)", "relative_intensity": 4, "raman_active": false, "kinetic_energy": "O 77%, Cu 17%", "motion": "bends As₂O₇ groups"}, {"frequency_cm-1": 63, "symmetry": "Bg", "relative_intensity": null, "raman_active": true, "kinetic_energy": "Cu 93%"}, {"frequency_cm-1": 109, "symmetry": "Bu (⊥ b)", "relative_intensity": 4, "raman_active": false, "kinetic_energy": "Cu 53%, O 30%, As 17%"}, {"frequency_cm-1": 138, "symmetry": "Bg", "relative_intensity": null, "raman_active": true, "kinetic_energy": "Cu 47%, As 35%, O 18%"}, {"frequency_cm-1": 150, "symmetry": "Bg", "relative_intensity": null, "raman_active": true, "kinetic_energy": "O 69%, Cu 21%", "motion": "turns As₂O₇ groups"}, {"frequency_cm-1": 168, "symmetry": "Au (∥ b)", "relative_intensity": 9, "raman_active": false, "kinetic_energy": "O 90%", "motion": "bends As₂O₇ groups"}, {"frequency_cm-1": 177, "symmetry": "Ag", "relative_intensity": null, "raman_active": true, "kinetic_energy": "Cu 42%, As 39%, O 19%"}, {"frequency_cm-1": 249, "symmetry": "Bu (⊥ b)", "relative_intensity": 30, "raman_active": false, "kinetic_energy": "O 66%, Cu 20%", "motion": "bends As₂O₇ groups"}, {"frequency_cm-1": 262, "symmetry": "Ag", "relative_intensity": null, "raman_active": true, "kinetic_energy": "O 81%, As 19%", "motion": "bends As₂O₇ groups"}, {"frequency_cm-1": 271, "symmetry": "Au (∥ b)", "relative_intensity": 0, "raman_active": false, "kinetic_energy": "O 40%, As 32%, Cu 28%", "motion": "bends As₂O₇ groups"}, {"frequency_cm-1": 272, "symmetry": "Ag", "relative_intensity": null, "raman_active": true, "kinetic_energy": "O 55%, As 23%, Cu 21%", "motion": "bends As₂O₇ groups"}, {"frequency_cm-1": 275, "symmetry": "Bg", "relative_intensity": null, "raman_active": true, "kinetic_energy": "O 72%, As 21%", "motion": "bends As₂O₇ groups"}, {"frequency_cm-1": 289, "symmetry": "Bu (⊥ b)", "relative_intensity": 8, "raman_active": false, "kinetic_energy": "O 96%", "motion": "bends As₂O₇ groups"}, {"frequency_cm-1": 308, "symmetry": "Bu (⊥ b)", "relative_intensity": 6, "raman_active": false, "kinetic_energy": "As 41%, O 36%, Cu 22%", "motion": "bends As₂O₇ groups"}, {"frequency_cm-1": 342, "symmetry": "Ag", "relative_intensity": null, "raman_active": true, "kinetic_energy": "O 60%, As 28%"}, {"frequency_cm-1": 371, "symmetry": "Ag", "relative_intensity": null, "raman_active": true, "kinetic_energy": "O 44%, As 32%, Cu 24%", "motion": "bends As₂O₇ groups"}, {"frequency_cm-1": 405, "symmetry": "Au (∥ b)", "relative_intensity": 15, "raman_active": false, "kinetic_energy": "O 76%, Cu 20%", "motion": "bends As₂O₇ groups"}, {"frequency_cm-1": 409, "symmetry": "Bg", "relative_intensity": null, "raman_active": true, "kinetic_energy": "O 60%, Cu 31%", "motion": "stretches Cu–O"}, {"frequency_cm-1": 420, "symmetry": "Bu (⊥ b)", "relative_intensity": 45, "raman_active": false, "kinetic_energy": "O 65%, Cu 21%", "motion": "bends As₂O₇ groups"}, {"frequency_cm-1": 478, "symmetry": "Ag", "relative_intensity": null, "raman_active": true, "kinetic_energy": "O 59%, As 40%", "motion": "bends As₂O₇ groups"}, {"frequency_cm-1": 479, "symmetry": "Bg", "relative_intensity": null, "raman_active": true, "kinetic_energy": "O 95%", "motion": "bends As₂O₇ groups"}, {"frequency_cm-1": 507, "symmetry": "Au (∥ b)", "relative_intensity": 39, "raman_active": false, "kinetic_energy": "O 90%", "motion": "bends As₂O₇ groups"}, {"frequency_cm-1": 764, "symmetry": "Bu (⊥ b)", "relative_intensity": 89, "raman_active": false, "kinetic_energy": "O 87%", "motion": "stretches As–O"}, {"frequency_cm-1": 829, "symmetry": "Ag", "relative_intensity": null, "raman_active": true, "kinetic_energy": "O 86%", "motion": "stretches As–O antisymmetrically"}, {"frequency_cm-1": 838, "symmetry": "Bu (⊥ b)", "relative_intensity": 68, "raman_active": false, "kinetic_energy": "O 89%", "motion": "stretches As–O"}, {"frequency_cm-1": 868, "symmetry": "Au (∥ b)", "relative_intensity": 100, "raman_active": false, "kinetic_energy": "O 82%, As 18%", "motion": "stretches As–O antisymmetrically"}, {"frequency_cm-1": 873, "symmetry": "Bg", "relative_intensity": null, "raman_active": true, "kinetic_energy": "O 80%, As 19%", "motion": "stretches As–O antisymmetrically"}, {"frequency_cm-1": 879, "symmetry": "Ag", "relative_intensity": null, "raman_active": true, "kinetic_energy": "O 94%", "motion": "stretches As–O symmetrically"}, {"frequency_cm-1": 957, "symmetry": "Bu (⊥ b)", "relative_intensity": 63, "raman_active": false, "kinetic_energy": "O 97%", "motion": "stretches As–O antisymmetrically"}]}}, "ground_state": {"method": "r²SCAN", "program": "dft", "energy_above_hull_meV_per_atom": 12, "magnetic_order": "antiferromagnetic"}, "notes_on_the_results": {"notes": ["The second strongest line, at 764 cm⁻¹, is 89% as strong as the strongest, so a small error could make them change places. No line or strength counts as a value, since the structure is unstable.", "The Born charges, as means over directions and each element's atoms, are 2.20 for Cu, 4.10 for As and −1.80 for O. A line's dipole needn't follow from the mean Born charges, since their principal values run from 1.58 to 2.71 for Cu and from −4.28 to −1.03 for O.", "An imaginary frequency means that in r²SCAN the crystal would distort along that vibration. Moving the atoms along the vibration at 77i cm⁻¹ would lower the space group to C2.", "The remaining notes are on the crystal's structure and ground state.", "Another structure of this formula, a measured one (COD 4505377) in space group C2/c, lies 10 meV per atom below the crystal.", "Without a U, the gap in r²SCAN of a compound with moments on an open d shell can be several times too narrow."]}, "run_times": {"this_property": ["r²SCAN finite-difference Γ-point phonons with their ground state (22 atoms, 60 k-points, spin-polarised): 4.2 min on 16 vCPUs (AMD EPYC).", "r²SCAN single point with Berry-phase polarisation, 20 runs (22 atoms, 96 k-points, spin-polarised): 13 to 48 s each on 16 vCPUs (AMD EPYC), summing to 11 min.", "HSE06 single point (22 atoms, 20 k-points, spin-polarised): 43 s on 16 vCPUs (AMD EPYC).", "HSE06 DFPT permittivity and Born charges with their ground state (22 atoms, 20 k-points, further k-points of its own for the field's response, spin-polarised): 3.2 min on 32 vCPUs (AMD EPYC).", "Together these used 6.0 vCPU-hours."]}}